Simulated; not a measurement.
{"formula": "Mn2VSi", "space_group": "Fm-3m", "property": "magnetic ordering temperature, exchange couplings and magnons", "method": {"name": "r²SCAN linear response, with a classical Monte Carlo", "program": "The DFT code and UppASD 6.0.2"}, "notes": ["The spins are turned slightly, with all the electrons free to relax, and the energy is mapped on E = −Σ J e·e over pairs of unit vectors, so a positive J favours parallel spins.", "The Curie–Weiss temperature is much rougher than an ordering temperature, and can have the wrong sign where couplings compete.", "A coupling's neighbours are the number of such pairs that an atom of its first site has, on average.", "The remaining notes are on the crystal's structure and ground state.", "r²SCAN can give a metal moments that are too large, or that the real one lacks, and can choose the wrong order."], "caution": "Some of these results are doubtful; see the notes after them.", "structure": {"cell": {"a": 5.63}, "sites": [["Mn", "8c", 0.25, 0.25, 0.25], ["V", "4a", 0, 0, 0], ["Si", "4b", 0.5, 0.5, 0.5]], "relaxed_in": "r²SCAN", "starting_structure": "a calculated one from the Open Quantum Materials Database"}, "values": {"curie_temperature_K": 503, "mean_field_temperature_K": 741, "curie_weiss_temperature_K": -1290, "model_keeps_the_order": true, "magnon_bandwidth_meV": 1030, "spin_wave_stiffness_meV_Å2": 1210, "exchange_stiffness_pJ_per_m": 11, "mean_spins_with_what_they_induce_μB": {"Mn": 0.77, "V": 0.55}, "chief_couplings": [{"pair": "Mn–V", "distance_Å": 2.44, "neighbours": 4, "spins": "opposed", "J_meV": -40.2}, {"pair": "Mn–V", "distance_Å": 4.67, "neighbours": 12, "spins": "opposed", "J_meV": -3.1}, {"pair": "Mn–Mn", "distance_Å": 2.82, "neighbours": 6, "spins": "parallel", "J_meV": -2.3}, {"pair": "Mn–Mn", "distance_Å": 3.98, "neighbours": 12, "spins": "parallel", "J_meV": -5.2}, {"pair": "Mn–Mn", "distance_Å": 4.88, "neighbours": 4, "spins": "parallel", "J_meV": -4.1}, {"pair": "Mn–Mn", "distance_Å": 4.88, "neighbours": 4, "spins": "parallel", "J_meV": -1.2}, {"pair": "V–V", "distance_Å": 3.98, "neighbours": 12, "spins": "parallel", "J_meV": -7.8}]}, "ground_state": {"method": "r²SCAN", "program": "dft", "energy_above_hull_meV_per_atom": 0, "magnetic_order": "ferrimagnetic"}, "notes_on_the_results": {"notes": ["In this calculation it is a metal.", "All of one atom's couplings add up to: Mn +115, V +303 meV. In such a sum each counts as positive where it favours this order. The model fades them out between 12 and 24 Å, and each sum is of the faded ones, though the chief couplings are given whole. In the model, parallel spins lie 278 meV per spin above this order, with the structure held.", "In the model this order is stable against every small turn, so no spiral, canting or other order lies lower.", "Moments this small change their size as they turn, which the model leaves out, so the temperatures may be wrong by a factor of two or more. Couplings that oppose this order cancel 39% of those that favour it. The Monte Carlo's figure is sensitive to errors in that share. In a ferrimagnet the Curie–Weiss temperature describes only the susceptibility far above the transition, and says little about the transition itself.", "The magnons are from linear spin-wave theory without anisotropy. The higher magnons would be broadened by the electrons' spin flips. The model holds these small moments at a fixed size, so its magnons may be far off.", "The response is on a k-mesh of 2,000 points, with a smearing of 0.1 eV.", "A metal's distant couplings converge slowly. In our test on 142 metals of up to 16 atoms, by the force theorem, a k-mesh 1.5 times as fine, with the couplings faded out by 36 Å, changed the mean-field temperature by a median 1%. It changed those stiffnesses and magnon speeds that we would give as values by a median 3%, and one in ten by over 14%, and it reversed the order's stability against small turns in 9 of the metals."]}, "run_times": {"this_property": ["r²SCAN single point (4 atoms, 7×7×7 k-mesh, spin-polarised, light settings): 6 s on 4 vCPUs (AMD EPYC).", "r²SCAN single point with exchange couplings (4 atoms, 2,000 k-points, spin-polarised): 4.1 min on 4 vCPUs (Intel Xeon).", "UppASD, classical Heisenberg Monte Carlo temperature scan with the model's ground state and spin waves (3 spins and 5,708 couplings per cell, supercells of some thousands of spins): 8.7 min on 4 vCPUs (Intel Xeon).", "Together these used 52 vCPU-minutes."]}}